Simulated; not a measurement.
{"formula": "Fe6GaGe", "space_group": "P4/mmm", "property": "surface energy and work function", "of": {"face": "(0 0 1)", "terminations": ["FeGe, with 2 Fe at 1.82 Å beneath it as cut", "2 Fe, with FeGa at 1.82 Å beneath it as cut"]}, "method": {"name": "r²SCAN on a slab", "program": "dft", "known_error": "In our r²SCAN tests on four faces of Fe and Ni, work functions were 0.25 to 1.0 eV too low, and Fe's mean surface energy matched measurement; other magnets' are untested."}, "notes": ["The slab was started in the crystal's magnetic order, and no other was tried at the face.", "The surface stress is rough: in our test on one face of a metal, it went from 0.8 to 1.9 N/m with the mesh and the thickness.", "The moments are sizes, for each element's outermost atoms, however deep those lie. Each is within a sphere whose radius is about 0.4 of its atom's shortest bond, so a change in that bond at the face changes the value by that alone.", "The cut breaks 30.0 Fe–Fe (2.58 Å) and 30.0 Fe–Ge (2.58 Å) bonds per nm², for the two new faces together.", "The slab's two sides differ, so its energy and stress are their means, and any pair of numbers is in the order of the terminations.", "The slab is bare and stoichiometric. A learned potential (PET-OMat) chose its cut and starting positions, from which r²SCAN relaxed it, with its middle held. A reconstruction may have been missed, and no other thickness was tried.", "The remaining notes are on the crystal's structure and ground state.", "r²SCAN can give a metal moments that are too large, or that the real one lacks, and can choose the wrong order."], "caution": "The crystal's structure or ground state is in some doubt; see the notes after the results.", "values": {"mean_surface_energy_J_per_m2": 2.08, "work_function_eV": [4.51, 4.62], "mean_tensile_surface_stress_averaged_over_directions_N_per_m": 2.3, "outer_atoms_move_out_from_slab_middle_A": [{"Fe": -0.05, "Ge": 0.07}, {"Fe": -0.01}], "moment_within_spheres_of_topmost_atoms_μB": [{"Fe": 2.92}, {"Fe": 3.03}], "their_moment_within_spheres_in_the_crystal_μB": [{"Fe": 2.6}, {"Fe": 2.63}]}, "structure": {"cell": {"a": 3.649, "c": 7.276}, "sites": [["Fe", "1a", 0, 0, 0], ["Fe", "1b", 0, 0, 0.5], ["Fe", "4i", 0, 0.5, 0.2503], ["Ga", "1c", 0.5, 0.5, 0], ["Ge", "1d", 0.5, 0.5, 0.5]], "relaxed_in": "r²SCAN", "starting_structure": "a guess, made by putting other elements into another crystal's structure, and relaxing or resizing it with learned potentials", "slab": {"atoms": 16, "thickness_A": 14.6, "surface_cell": {"a": 3.65, "b": 3.65, "gamma": 90.0}}}, "ground_state": {"method": "r²SCAN", "program": "dft", "energy_above_hull_meV_per_atom": 0, "magnetic_order": "ferromagnetic"}, "notes_on_the_results": {"notes": ["The remaining notes are on the crystal's structure and ground state.", "Learned potentials relaxed some other structures of this formula and put them higher, and DFT didn't calculate them, so one may still be lower."]}, "run_times": {"this_property": ["The learned potential PET-OMat, first guess at the structure, which DFT may not use (8 atoms): 8 s on 4 vCPUs (AMD EPYC).", "The learned potential PET-OMat, screening and relaxations of candidate slabs, 3 runs (at most 96 atoms): from 16 s (1 face) to 1.9 min (13 faces) on 16 vCPUs (AMD EPYC), summing to 2.5 min.", "r²SCAN relaxation in a fixed cell, 3 runs (spin-polarised, cell with vacuum): from 18 s (16 atoms, 100 k-points, 5 steps) to 84 s (24 atoms, 50 k-points, 5 steps) on 16 vCPUs, summing to 2.5 min.", "r²SCAN single point, 6 runs (spin-polarised): from 7 s (8 atoms, 2,025 k-points) to 2.3 min (24 atoms, 120 k-points, cell with vacuum) on 16 vCPUs, summing to 8.0 min.", "Together these used 3.5 vCPU-hours.", "These runs were for 3 cuts of its faces together."]}}